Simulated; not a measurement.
{"formula": "ScIr5P", "space_group": "P4/mmm", "property": "orbital make-up of the electronic states", "method": {"name": "r²SCAN, with Löwdin's projections of the states", "program": "our DFT code", "known_error": "In our tests on 61 crystals, our DFT code and VASP agreed within 0.05 eV on a centre and 1 point on a share nine times in ten, but another choice of orbitals often changes a share by 10 to 60% of itself, and typically moves a centre by 0.1 eV, or by 0.3 for an early metal's d and 0.7 for a metal's p."}, "notes": ["Our DFT code projects the states on free atoms' orbitals, made orthogonal by Löwdin's method, and our own script averages over energy, so counts and shares are approximate.", "A shell's centre is the mean energy of the middle 80% of its filled states, over all its element's atoms, and its marks are the means around their 10% and 90% points. Its count includes its share of the bonds, so a formally empty shell has one too.", "Energies are from the Fermi level, and states are counted down to −12 eV, or −17 for Sc 3d and P 3p. A shell may have gaps between its marks, so its centre is a mean and needn't be a level. Weight in a distant band can pull a mark far out, and the centre too.", "Densities of states are of both spins, and are converged to about 5%, except beside narrow peaks and in dips. Those at the Fermi level are averaged over about 0.1 eV, so beside a steep edge they take in its tail.", "The rest of the states lies in shells that aren't named, such as most elements' outer s, or in no orbital, as between the atoms. Most metals' empty p shells aren't projected on, so their neighbours' counts and shares take in part of that weight.", "The d shell of Sc is wide enough to take in part of the neighbours' states, so its weight in the filled states and at the Fermi level can be too high.", "These states are calculated without spin–orbit coupling, which would split Ir 5d."], "structure": {"cell": {"a": 3.935, "c": 6.684}, "sites": [["Sc", "1a", 0, 0, 0], ["Ir", "1c", 0.5, 0.5, 0], ["Ir", "4i", 0, 0.5, 0.2943], ["P", "1d", 0.5, 0.5, 0.5]], "relaxed_in": "r²SCAN", "starting_structure": "a calculated one from the Alexandria database"}, "values": {"filled_shells": {"Sc 3d": {"electrons_per_atom": 2.0, "centre_eV": -2.51, "lower_mark_eV": -5.2, "upper_mark_eV": -0.5}, "Ir 5d": {"electrons_per_atom": 7.9, "centre_eV": -2.94, "lower_mark_eV": -5.6, "upper_mark_eV": -0.7}, "P 3p": {"electrons_per_atom": 3.5, "centre_eV": -6.14, "lower_mark_eV": -8.0, "upper_mark_eV": -1.6}}, "states_at_the_fermi_level_per_eV_per_atom": 0.68, "mean_states_per_eV_per_atom_in_ranges_from_the_fermi_level": {"−1.5 to 0 eV": 1.09, "−0.3 to 0 eV": 0.82, "0 to 0.3 eV": 0.52, "0 to 1.5 eV": 0.43}, "shares_at_the_fermi_level_percent": {"Ir 5d": 80, "Sc 3d": 6, "P 3p": 3, "the rest": 11}, "states_at_the_fermi_level_per_eV_per_atom_of_its_element": {"Sc 3d": 0.28, "Ir 5d": 0.75, "P 3p": 0.14}}, "ground_state": {"method": "r²SCAN", "program": "our DFT code", "energy_above_hull_meV_per_atom": 82, "magnetic_order": "none"}, "notes_on_the_results": {"notes": ["Within 1.5 eV of the Fermi level the density of states, per eV and atom and averaged over about 0.1 eV, is highest (1.41) at the lower end of that range. Within 1.5 eV of the Fermi level it is lowest (0.24) at the upper end of that range."]}, "run_times": {"this_property": ["Our DFT code, r²SCAN single point with density of states (7 atoms, 486 k-points, 2,890-point k-mesh for the density of states): 76 s on 4 vCPUs (Intel Xeon)."]}}